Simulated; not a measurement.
{"formula": "La5Si5I3", "space_group": "C2/m", "property": "Bader charges", "method": {"name": "r²SCAN+rVV10, with Bader's analysis of the density", "program": "our DFT code", "known_error": "In our tests on over 100 crystals, our DFT code's and VASP's mean charges of an element differed by 0.01 e in the median, and by about 0.3 e at most, in perchlorates, where our DFT code's match a calculation with all the electrons."}, "notes": ["Sites are numbered by element in the order of the structure's list, and are given only where an element's atoms differ by 0.05 e or more.", "A Bader charge is not an oxidation state: in a salt it's usually smaller, and in an alloy it also counts how the atoms share the space.", "Our own script averages the atoms' charges, and gives any maximum of the density on a bond between two like atoms of a non-metal or metalloid to those atoms.", "Electrons between the atoms, as in an electride, count as an atom's unless the density has a maximum there.", "The values leave out spin–orbit coupling."], "structure": {"cell": {"a": 24.085, "b": 4.268, "c": 15.749, "beta": 110.39}, "sites": [["La", "4i", 0.0171, 0, 0.2904], ["La", "4i", 0.0859, 0, 0.5631], ["La", "4i", 0.1637, 0, 0.8344], ["La", "4i", 0.262, 0, 0.6705], ["La", "4i", 0.3386, 0, 0.9421], ["Si", "4i", 0.2407, 0, 0.1892], ["Si", "4i", 0.2502, 0, 0.039], ["Si", "4i", 0.3279, 0, 0.318], ["Si", "4i", 0.4244, 0, 0.2934], ["Si", "4i", 0.4915, 0, 0.5731], ["I", "4i", 0.0597, 0, 0.9338], ["I", "4i", 0.1728, 0, 0.437], ["I", "4i", 0.4093, 0, 0.7957]], "relaxed_in": "r²SCAN+rVV10", "starting_structure": "a calculated one from the Materials Project"}, "values": {"mean_charges_e": {"La": 1.46, "Si": -1.02, "I": -0.73}, "charges_of_unlike_sites_e": {"La1": 1.52, "La2": 1.41, "La3": 1.42, "La4": 1.5, "La5": 1.43, "Si1": -1.02, "Si2": -0.93, "Si3": -1.05, "Si4": -1.03, "Si5": -1.05}, "mean_basin_volumes_Å3": {"La": 23.8, "Si": 25.3, "I": 44.6}}, "ground_state": {"method": "r²SCAN+rVV10", "program": "our DFT code", "energy_above_hull_meV_per_atom": 0, "magnetic_order": "none"}, "run_times": {"this_property": ["Our DFT code, r²SCAN+rVV10 single point with Bader charges (26 atoms, 144 k-points): 79 s on 16 vCPUs (Intel Xeon)."]}}